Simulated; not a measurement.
{"formula": "BeSO4", "space_group": "I-4", "property": "relaxed structure and ground state", "method": {"name": "LDA", "program": "dft", "in_general": "The crystal is relaxed with density functional theory in a plane-wave PAW code, using LDA, the local density approximation, with spin. DFT starts from a learned potential's guess (PET-MAD or PET-OMat) where that lies near the starting structure, and from the starting structure too where the guess goes far. A few collinear magnetic orders are tried wherever a moment survives, and the relaxation keeps the starting symmetry unless such an order lowers it. All this is at 0 K, for perfectly ordered crystals, without zero-point energy, spin–orbit coupling, a Hubbard U or long-range dispersion forces.", "caveats": ["Its PAW files were made for PBE, and in tests two programs' LDA formation energies typically differed by 0.01 eV per atom, and by 0.02 in oxides."]}, "values": {"volume_Å3_per_atom": 11.22, "density_g_per_cm3": 2.59, "formation_energy_eV_per_atom": -2.171, "band_gap_eV": 7.1, "least_direct_gap_eV": 7.35, "magnetic_order": "none"}, "structure": {"cell": {"a": 4.429, "c": 6.864}, "sites": [["Be", "2a", 0, 0, 0], ["S", "2c", 0, 0.5, 0.25], ["O", "8g", 0.1418, 0.2649, 0.1294]], "relaxed_in": "LDA", "starting_structure": "a measured one from the Crystallography Open Database", "before_relaxation": {"space_group": "I-4", "cell": {"a": 4.49, "c": 6.9}, "sites": [["Be", "2a", 0, 0, 0], ["S", "2c", 0, 0.5, 0.25], ["O", "8g", 0.128, 0.266, 0.12]]}}, "measured": ["Measured at an unlisted temperature: a = 4.490 Å and c = 6.900 Å (Tschermaks Mineralogische und Petrographische Mitteilungen 5, 227, 1955; COD 1528540). The relaxed volume is 3.2% smaller. In the measured cell, the relaxed fractional coordinates put every atom within 0.09 Å of its measured place. One Be atom's 4 nearest O in the measured crystal lie at a mean of 1.56 Å, and in the relaxed one the same atoms lie at a mean of 1.60 Å. Either the calculation or the measurement may be at fault, since published coordinates are often much less sure than the cell."], "notes_on_the_results": {"notes": ["Relaxed BeSO₄: space group I-4, 6 atoms in the primitive cell, 11.22 Å³ per atom, 2.59 g/cm³", "Neighbours: Be has 4 O at 1.60 Å [BeO₄ tetrahedron]. S has 4 O at 1.47 Å. O has 1 S at 1.47 Å and 1 Be at 1.60 Å.", "Formation energy: −2.171 eV per atom, from hcp Be (space group P6_3/mmc), orthorhombic S₈ (space group Fddd) and O₂ molecules.", "Magnetism: no moments survive from a start with parallel spins.", "Band gap (LDA): 7.10 eV, indirect, from the zone-boundary point k = (0.5, 0, 0.5) to Γ. The least direct gap is 7.35 eV, at Γ. Here k is in the reciprocal axes of the conventional cell."]}, "run_times": {"this_calculation": ["LDA single point, 2 runs (6 atoms): 3 s (5×5×5 k-mesh, spin-polarised) and 4 s (576 k-points) on 4 vCPUs (AMD EPYC).", "LDA relaxation (6 atoms, 5×5×5 k-mesh, 6 steps): 4 s on 4 vCPUs (AMD EPYC).", "LDA single point with band energies, 3 runs (6 atoms, 5×5×5 k-mesh): from 3 s (bands at 25 k-points) to 4 s (bands at 126 k-points) on 4 vCPUs (AMD EPYC), summing to 10 s.", "Together these used 84 vCPU-seconds."]}}